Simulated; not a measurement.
{"formula": "Bi2Se3", "space_group": "Pnma", "property": "point defect", "of": {"defect": "N on Se's site", "site": ["Se", "4c", 0.2161, 0.25, 0.3027]}, "method": {"name": "HSE06 supercell at one k-point, with the atoms held where r²SCAN+rVV10 left them after a search in PBEsol, and corrected for its size", "program": "VASP 6.6.1, with our DFT code for the band gap and the permittivities, and pydefect 0.10.1 for the correction", "known_error": "Only two deep acceptors' levels were checked, which were 0.06 and 0.13 eV deeper than measured."}, "notes": ["Charges from +3 to −1 were calculated, in a supercell of 60 atoms whose images lie 11.5 Å apart. There, at one mean-value k-point, away from Γ, VASP relaxed 17 defect structures with PBEsol, and then, with r²SCAN+rVV10, the best at each charge that the defect held. A relaxation stops, often at its first step in the second functional, once it is predicted to gain under 4 meV more in the first or 8 meV in the second, and that gain is counted. One that runs out of steps may have up to 50 meV left. The size correction (after Kumagai and Oba) uses a static permittivity of 19 to 109 by axis. Of three sites it is on the one that is lowest at a charge of −1, by 0.12 and 0.30 eV in PBEsol. Its other charges were started only there, and on another site its levels may differ.", "Only the nearest neighbours are listed, so longer bonds may be left out.", "The remaining notes are on the crystal's structure and ground state.", "A real form can lie above another if it is made at high pressure or temperature. DFT can also misrank two forms, as r²SCAN puts rutile above anatase, and hcp Co above bcc.", "Without spin–orbit coupling, the gap in r²SCAN+rVV10 of a compound of Pb, Bi or Po can be far wider than the real one, as it is in PbTe and Bi₂Te₃.", "With spin–orbit coupling a gap in r²SCAN+rVV10 is usually too narrow, so it needn't be nearer the real one than the gap without."], "caution": "Some of these results are doubtful; see the notes after them.", "structure": {"cell": {"a": 11.963, "b": 4.121, "c": 11.541}, "sites": [["Bi", "4c", 0.0147, 0.25, 0.171], ["Bi", "4c", 0.3449, 0.25, 0.9614], ["Se", "4c", 0.0534, 0.25, 0.633], ["Se", "4c", 0.2161, 0.25, 0.3027], ["Se", "4c", 0.3745, 0.25, 0.5531]], "relaxed_in": "r²SCAN+rVV10", "starting_structure": "a measured one from the Crystallography Open Database"}, "values": {"host_band_gap_eV": 1.53, "stable_charges": null, "transition_levels": [{"charges": "+3/+2", "above_valence_band_eV": 0.12, "below_conduction_band_eV": 1.41}, {"charges": "+2/-1", "above_valence_band_eV": null, "below_conduction_band_eV": null}]}, "ground_state": {"method": "r²SCAN+rVV10", "program": "our DFT code", "energy_above_hull_meV_per_atom": 11, "magnetic_order": "none"}, "notes_on_the_results": {"notes": ["VASP then ran HSE06 on five of the defect's structures and on the perfect cell, with the atoms held. Those are the states that were stable in r²SCAN or might become so, and the hybrid hasn't tested any other charge. The valence-band top is the perfect cell's highest level, moved by r²SCAN's step from its k-point to the true top, and the gap of 1.5 eV is HSE06's by our DFT code. These values leave out spin–orbit coupling, which narrows the ground state's gap by 0.48 eV.", "The study in r²SCAN has these doubts. The closed shell at a charge of +1 came out unstable beside a stable open one, from whose structure it wasn't started. So a lower form or spin of it may have been missed, and its energy and levels aren't settled. That charge may be the lowest in mid-gap, so the energy there isn't settled. The hybrid ran only on its structures, so a level beside a charge of +1 isn't settled here either.", "As the Fermi level rises through the gap, the defect's charge seems to go from +3 to +2, then −1. (+3/+2) lies 0.12 eV above the valence-band top and 1.41 eV below the conduction-band bottom. (+2/−1) isn't settled, and came out 0.51 eV above the valence-band top and 1.02 eV below the conduction-band bottom. It takes more than one electron at once (negative U), and there the charge +1 lies 0.08 eV higher and 0 lies 0.31 eV higher.", "Counting from the valence-band top, the study from r²SCAN+rVV10's energies, in the same gap, has (+3/+2) at 0.13 eV; (+2/−1) at 0.42 eV. Not all of that study's levels are settled.", "At a charge of −1, it has 3 Bi at 2.23 Å and 1 Se at 3.45 Å, where Se had 3 Bi at 2.85 Å and 1 Se at 3.46 Å, and lies 0.6 Å off the site. At a charge of +2, with one unpaired electron and 60% of the atoms' spin on one N, it has 1 Se at 1.83 Å and 2 Bi at 2.40 Å, where Se had 3 Bi at 2.85 Å and 1 Se at 3.46 Å (of which 1 Bi is now 4.51 Å away), and lies 1.7 Å off the site. At a charge of +3, it has 1 Se at 1.78 Å and 2 Bi at 2.42 to 2.57 Å, where Se had 3 Bi at 2.85 Å and 1 Se at 3.46 Å (of which 1 Bi is now 4.83 Å away), and lies 1.8 Å off the site.", "At a charge of +3, HSE06 leaves a force of 1.2 eV/Å, net of any in the perfect cell, on an atom, so that state might gain up to some tenths of an eV by relaxing.", "That near the valence-band top, and at so high a charge, (+3/+2) may not lie in the gap at all, given the error of the correction for the cell's size.", "The remaining notes are on the crystal's structure and ground state.", "The crystal lies 11 meV per atom above another structure of this formula, a measured one (COD 9011965) in space group R-3m.", "The ground state's band edges weren't searched for again with spin–orbit coupling, so its gap with that may be too wide."]}, "run_times": {"this_property": ["Our DFT code, r²SCAN single point (20 atoms, 20 k-points): 21 s on 4 vCPUs (AMD EPYC).", "Our DFT code, r²SCAN single point (20 atoms, 84 k-points): 16 s on 16 vCPUs (AMD EPYC).", "Our DFT code, r²SCAN single point with band energies, 4 runs (20 atoms, 20 k-points): from 13 s (bands at 22 k-points) to 20 s (bands at 55 k-points) on 16 vCPUs (AMD EPYC), summing to 68 s.", "Our DFT code, r²SCAN single point with band energies (20 atoms, 32 k-points, bands at 4 k-points): 22 s on 4 vCPUs (AMD EPYC).", "Our DFT code, HSE06 single point with band energies (20 atoms, 32 k-points, bands at 5 k-points): 4.8 min on 32 vCPUs (AMD EPYC).", "Our DFT code, r²SCAN DFPT Γ-point phonons, permittivity and Born charges with their ground state (20 atoms, 40 k-points, further k-points of its own for the field's response): 4.8 min on 16 vCPUs (AMD EPYC).", "pydefect, finite-size charge corrections, 25 runs: 2 to 3 s each on 4 vCPUs, summing to 54 s.", "Its runs, timed or not, include those on the perfect crystal, and the semilocal search for the defect's structures."]}}